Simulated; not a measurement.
{"formula": "Ba5Er2Al2ZrO13", "space_group": "P6_3/mmc", "property": "shifts of the vibrations at Γ with pressure", "method": {"name": "harmonic modes at Γ, from force constants by perturbation theory in r²SCAN, in cells with 2% less and more volume, with the shape and atoms relaxed", "program": "Our DFT code, with our own scripts for the modes and their slopes", "known_error": "In our tests on 14 insulators without moments, half of 62 measured slopes, all under 10 cm⁻¹ per GPa, were met within 0.4, and nine in ten within 1.1."}, "notes": ["A Grüneisen parameter is −d ln ν/d ln V, and a slope is that times the frequency over the bulk modulus, both at zero pressure and 0 K.", "A line whose frequency is imaginary or zero is given no shift.", "Under 50 cm⁻¹ neither a Grüneisen parameter nor a slope counts as a value, since a small error in the forces can change them much.", "In our tests, two codes' Grüneisen parameters differed by up to 0.15 for lines above 170 cm⁻¹, and mostly by up to 0.4 for those from 90 to 150, and none under 90 was compared. For a line near 90 cm⁻¹ that pressure softens fast, they were −5.9 and −4.4.", "Polar modes are taken at their transverse frequencies.", "A negative frequency is an imaginary one.", "Our tests of these vibrations against measurement had no crystal with a partly filled 4f shell in the core.", "The remaining notes are on the crystal's structure and ground state.", "Er is calculated as trivalent, with its 4f electrons held in the core, so their moment and levels are left out. Its PAW file is pslibrary's, regenerated with an added f projector that was set by agreement with VASP.", "The gap in r²SCAN is usually too narrow, but the 4f levels that are left out, above all Pr's and Tb's, can really lie inside a wide gap, and make the real one narrower still."], "caution": "Some of these results are doubtful; see the notes after them.", "structure": {"cell": {"a": 5.951, "c": 24.916}, "sites": [["Ba", "2c", "1/3", "2/3", 0.25], ["Ba", "4e", 0, 0, 0.1374], ["Ba", "4f", "1/3", "2/3", 0.5417], ["Er", "4f", "1/3", "2/3", 0.1037], ["Al", "4f", "1/3", "2/3", 0.6808], ["Zr", "2a", 0, 0, 0], ["O", "2d", "1/3", "2/3", 0.75], ["O", "12k", 0.1627, 0.3254, 0.0503], ["O", "12k", 0.4949, 0.9898, 0.658]], "relaxed_in": "r²SCAN", "starting_structure": "a measured one from the Crystallography Open Database"}, "values": {"highest_mode_slope_cm-1_per_GPa": null, "highest_mode_gruneisen_parameter": null, "least_gruneisen_parameter_of_modes_from_50_cm-1": null, "modes": [{"frequency_cm-1": -110, "symmetry": "E2g", "allowed_in": "Raman", "gruneisen_parameter": null, "slope_cm-1_per_GPa": null, "kinetic_energy_and_motion": "O 93%; bends Al₂O₇ groups"}, {"frequency_cm-1": -102, "symmetry": "E1u", "allowed_in": "infrared", "gruneisen_parameter": null, "slope_cm-1_per_GPa": null, "kinetic_energy_and_motion": "O 90%; bends Al₂O₇ groups"}, {"frequency_cm-1": -90, "symmetry": "A2g", "allowed_in": "neither Raman nor infrared", "gruneisen_parameter": null, "slope_cm-1_per_GPa": null, "kinetic_energy_and_motion": "O 100%"}, {"frequency_cm-1": -89, "symmetry": "B2g", "allowed_in": "neither Raman nor infrared", "gruneisen_parameter": null, "slope_cm-1_per_GPa": null, "kinetic_energy_and_motion": "O 100%"}, {"frequency_cm-1": -64, "symmetry": "B1u", "allowed_in": "neither Raman nor infrared", "gruneisen_parameter": null, "slope_cm-1_per_GPa": null, "kinetic_energy_and_motion": "O 100%; turns Al₂O₇ groups"}, {"frequency_cm-1": -62, "symmetry": "A1u", "allowed_in": "neither Raman nor infrared", "gruneisen_parameter": null, "slope_cm-1_per_GPa": null, "kinetic_energy_and_motion": "O 100%; bends Al₂O₇ groups"}, {"frequency_cm-1": -3, "symmetry": "E1g", "allowed_in": "Raman", "gruneisen_parameter": null, "slope_cm-1_per_GPa": null, "kinetic_energy_and_motion": "O 85%; turns Al₂O₇ groups"}, {"frequency_cm-1": 21, "symmetry": "E2u", "allowed_in": "neither Raman nor infrared", "gruneisen_parameter": null, "slope_cm-1_per_GPa": null, "kinetic_energy_and_motion": "Ba 31%, Er 29%, O 29%"}, {"frequency_cm-1": 51, "symmetry": "E2g", "allowed_in": "Raman", "gruneisen_parameter": null, "slope_cm-1_per_GPa": null, "kinetic_energy_and_motion": "Ba 74%"}, {"frequency_cm-1": 53, "symmetry": "E2u", "allowed_in": "neither Raman nor infrared", "gruneisen_parameter": null, "slope_cm-1_per_GPa": null, "kinetic_energy_and_motion": "Ba 48%, O 43%"}, {"frequency_cm-1": 62, "symmetry": "E1g", "allowed_in": "Raman", "gruneisen_parameter": null, "slope_cm-1_per_GPa": null, "kinetic_energy_and_motion": "Ba 76%, Er 16%"}, {"frequency_cm-1": 66, "symmetry": "B2u", "allowed_in": "neither Raman nor infrared", "gruneisen_parameter": null, "slope_cm-1_per_GPa": null, "kinetic_energy_and_motion": "Ba 67%, Er 15%"}, {"frequency_cm-1": 66, "symmetry": "A2g", "allowed_in": "neither Raman nor infrared", "gruneisen_parameter": null, "slope_cm-1_per_GPa": null, "kinetic_energy_and_motion": "O 100%"}, {"frequency_cm-1": 67, "symmetry": "B2g", "allowed_in": "neither Raman nor infrared", "gruneisen_parameter": null, "slope_cm-1_per_GPa": null, "kinetic_energy_and_motion": "O 100%"}, {"frequency_cm-1": 68, "symmetry": "E1u", "allowed_in": "infrared", "gruneisen_parameter": null, "slope_cm-1_per_GPa": null, "kinetic_energy_and_motion": "Ba 88%"}, {"frequency_cm-1": 69, "symmetry": "E2g", "allowed_in": "Raman", "gruneisen_parameter": null, "slope_cm-1_per_GPa": null, "kinetic_energy_and_motion": "Ba 82%"}, {"frequency_cm-1": 74, "symmetry": "E1u", "allowed_in": "infrared", "gruneisen_parameter": null, "slope_cm-1_per_GPa": null, "kinetic_energy_and_motion": "Ba 87%"}, {"frequency_cm-1": 77, "symmetry": "E2u", "allowed_in": "neither Raman nor infrared", "gruneisen_parameter": null, "slope_cm-1_per_GPa": null, "kinetic_energy_and_motion": "Ba 89%"}, {"frequency_cm-1": 81, "symmetry": "B1g", "allowed_in": "neither Raman nor infrared", "gruneisen_parameter": null, "slope_cm-1_per_GPa": null, "kinetic_energy_and_motion": "Ba 71%, Er 24%"}, {"frequency_cm-1": 81, "symmetry": "A2u", "allowed_in": "infrared", "gruneisen_parameter": null, "slope_cm-1_per_GPa": null, "kinetic_energy_and_motion": "Ba 82%"}, {"frequency_cm-1": 89, "symmetry": "A1g", "allowed_in": "Raman", "gruneisen_parameter": null, "slope_cm-1_per_GPa": null, "kinetic_energy_and_motion": "Ba 91%"}, {"frequency_cm-1": 91, "symmetry": "E1g", "allowed_in": "Raman", "gruneisen_parameter": null, "slope_cm-1_per_GPa": null, "kinetic_energy_and_motion": "Ba 90%"}, {"frequency_cm-1": 91, "symmetry": "E2g", "allowed_in": "Raman", "gruneisen_parameter": null, "slope_cm-1_per_GPa": null, "kinetic_energy_and_motion": "Ba 92%"}, {"frequency_cm-1": 92, "symmetry": "B2u", "allowed_in": "neither Raman nor infrared", "gruneisen_parameter": null, "slope_cm-1_per_GPa": null, "kinetic_energy_and_motion": "Ba 92%"}, {"frequency_cm-1": 93, "symmetry": "E1u", "allowed_in": "infrared", "gruneisen_parameter": null, "slope_cm-1_per_GPa": null, "kinetic_energy_and_motion": "Ba 54%, O 29%"}, {"frequency_cm-1": 94, "symmetry": "A2u", "allowed_in": "infrared", "gruneisen_parameter": null, "slope_cm-1_per_GPa": null, "kinetic_energy_and_motion": "Ba 96%"}, {"frequency_cm-1": 96, "symmetry": "B1g", "allowed_in": "neither Raman nor infrared", "gruneisen_parameter": null, "slope_cm-1_per_GPa": null, "kinetic_energy_and_motion": "Ba 88%"}, {"frequency_cm-1": 104, "symmetry": "E2g", "allowed_in": "Raman", "gruneisen_parameter": null, "slope_cm-1_per_GPa": null, "kinetic_energy_and_motion": "O 42%, Ba 30%, Er 18%"}, {"frequency_cm-1": 113, "symmetry": "B1g", "allowed_in": "neither Raman nor infrared", "gruneisen_parameter": null, "slope_cm-1_per_GPa": null, "kinetic_energy_and_motion": "Ba 94%"}, {"frequency_cm-1": 113, "symmetry": "E1g", "allowed_in": "Raman", "gruneisen_parameter": null, "slope_cm-1_per_GPa": null, "kinetic_energy_and_motion": "O 53%, Ba 24%, Er 21%"}, {"frequency_cm-1": 115, "symmetry": "E2u", "allowed_in": "neither Raman nor infrared", "gruneisen_parameter": null, "slope_cm-1_per_GPa": null, "kinetic_energy_and_motion": "O 47%, Ba 25%, Zr 15%"}, {"frequency_cm-1": 115, "symmetry": "A1g", "allowed_in": "Raman", "gruneisen_parameter": null, "slope_cm-1_per_GPa": null, "kinetic_energy_and_motion": "Ba 97%"}, {"frequency_cm-1": 120, "symmetry": "A2u", "allowed_in": "infrared", "gruneisen_parameter": null, "slope_cm-1_per_GPa": null, "kinetic_energy_and_motion": "Ba 54%, Er 33%"}, {"frequency_cm-1": 128, "symmetry": "B1u", "allowed_in": "neither Raman nor infrared", "gruneisen_parameter": null, "slope_cm-1_per_GPa": null, "kinetic_energy_and_motion": "O 100%"}, {"frequency_cm-1": 128, "symmetry": "A1u", "allowed_in": "neither Raman nor infrared", "gruneisen_parameter": null, "slope_cm-1_per_GPa": null, "kinetic_energy_and_motion": "O 100%"}, {"frequency_cm-1": 129, "symmetry": "E2g", "allowed_in": "Raman", "gruneisen_parameter": null, "slope_cm-1_per_GPa": null, "kinetic_energy_and_motion": "O 87%"}, {"frequency_cm-1": 135, "symmetry": "B2u", "allowed_in": "neither Raman nor infrared", "gruneisen_parameter": null, "slope_cm-1_per_GPa": null, "kinetic_energy_and_motion": "Er 64%, Ba 29%"}, {"frequency_cm-1": 145, "symmetry": "E1u", "allowed_in": "infrared", "gruneisen_parameter": null, "slope_cm-1_per_GPa": null, "kinetic_energy_and_motion": "O 72%, Zr 15%"}, {"frequency_cm-1": 152, "symmetry": "B1g", "allowed_in": "neither Raman nor infrared", "gruneisen_parameter": null, "slope_cm-1_per_GPa": null, "kinetic_energy_and_motion": "Er 47%, Ba 40%"}, {"frequency_cm-1": 153, "symmetry": "A1g", "allowed_in": "Raman", "gruneisen_parameter": null, "slope_cm-1_per_GPa": null, "kinetic_energy_and_motion": "Er 82%"}, {"frequency_cm-1": 182, "symmetry": "E1g", "allowed_in": "Raman", "gruneisen_parameter": null, "slope_cm-1_per_GPa": null, "kinetic_energy_and_motion": "Er 52%, O 41%"}, {"frequency_cm-1": 187, "symmetry": "E2u", "allowed_in": "neither Raman nor infrared", "gruneisen_parameter": null, "slope_cm-1_per_GPa": null, "kinetic_energy_and_motion": "Er 50%, O 45%"}, {"frequency_cm-1": 188, "symmetry": "E2g", "allowed_in": "Raman", "gruneisen_parameter": null, "slope_cm-1_per_GPa": null, "kinetic_energy_and_motion": "Er 53%, O 37%"}, {"frequency_cm-1": 189, "symmetry": "E1u", "allowed_in": "infrared", "gruneisen_parameter": null, "slope_cm-1_per_GPa": null, "kinetic_energy_and_motion": "Er 52%, O 42%"}, {"frequency_cm-1": 205, "symmetry": "A2u", "allowed_in": "infrared", "gruneisen_parameter": null, "slope_cm-1_per_GPa": null, "kinetic_energy_and_motion": "O 41%, Er 21%, Al 19%; shifts Al₂O₇ groups"}, {"frequency_cm-1": 234, "symmetry": "E2u", "allowed_in": "neither Raman nor infrared", "gruneisen_parameter": null, "slope_cm-1_per_GPa": null, "kinetic_energy_and_motion": "O 97%"}, {"frequency_cm-1": 238, "symmetry": "E1u", "allowed_in": "infrared", "gruneisen_parameter": null, "slope_cm-1_per_GPa": null, "kinetic_energy_and_motion": "O 96%"}, {"frequency_cm-1": 251, "symmetry": "A2u", "allowed_in": "infrared", "gruneisen_parameter": null, "slope_cm-1_per_GPa": null, "kinetic_energy_and_motion": "Zr 50%, Er 21%, O 17%"}, {"frequency_cm-1": 253, "symmetry": "B2u", "allowed_in": "neither Raman nor infrared", "gruneisen_parameter": null, "slope_cm-1_per_GPa": null, "kinetic_energy_and_motion": "Zr 64%"}, {"frequency_cm-1": 257, "symmetry": "B1g", "allowed_in": "neither Raman nor infrared", "gruneisen_parameter": null, "slope_cm-1_per_GPa": null, "kinetic_energy_and_motion": "Al 43%, O 35%, Er 18%; shifts Al₂O₇ groups"}, {"frequency_cm-1": 261, "symmetry": "E2u", "allowed_in": "neither Raman nor infrared", "gruneisen_parameter": null, "slope_cm-1_per_GPa": null, "kinetic_energy_and_motion": "Zr 59%, O 36%"}, {"frequency_cm-1": 265, "symmetry": "E1u", "allowed_in": "infrared", "gruneisen_parameter": null, "slope_cm-1_per_GPa": null, "kinetic_energy_and_motion": "Zr 62%, O 33%"}, {"frequency_cm-1": 269, "symmetry": "E1g", "allowed_in": "Raman", "gruneisen_parameter": null, "slope_cm-1_per_GPa": null, "kinetic_energy_and_motion": "O 95%; bends Al₂O₇ groups"}, {"frequency_cm-1": 282, "symmetry": "E2g", "allowed_in": "Raman", "gruneisen_parameter": null, "slope_cm-1_per_GPa": null, "kinetic_energy_and_motion": "O 98%; bends Al₂O₇ groups"}, {"frequency_cm-1": 298, "symmetry": "E2u", "allowed_in": "neither Raman nor infrared", "gruneisen_parameter": null, "slope_cm-1_per_GPa": null, "kinetic_energy_and_motion": "O 83%"}, {"frequency_cm-1": 305, "symmetry": "E1u", "allowed_in": "infrared", "gruneisen_parameter": null, "slope_cm-1_per_GPa": null, "kinetic_energy_and_motion": "O 91%; bends Al₂O₇ groups"}, {"frequency_cm-1": 337, "symmetry": "E1g", "allowed_in": "Raman", "gruneisen_parameter": null, "slope_cm-1_per_GPa": null, "kinetic_energy_and_motion": "O 98%"}, {"frequency_cm-1": 338, "symmetry": "E2g", "allowed_in": "Raman", "gruneisen_parameter": null, "slope_cm-1_per_GPa": null, "kinetic_energy_and_motion": "O 98%"}, {"frequency_cm-1": 350, "symmetry": "A2u", "allowed_in": "infrared", "gruneisen_parameter": null, "slope_cm-1_per_GPa": null, "kinetic_energy_and_motion": "O 55%, Al 32%"}, {"frequency_cm-1": 360, "symmetry": "A1g", "allowed_in": "Raman", "gruneisen_parameter": null, "slope_cm-1_per_GPa": null, "kinetic_energy_and_motion": "O 87%; bends Al₂O₇ groups"}, {"frequency_cm-1": 364, "symmetry": "B2u", "allowed_in": "neither Raman nor infrared", "gruneisen_parameter": null, "slope_cm-1_per_GPa": null, "kinetic_energy_and_motion": "O 81%; bends Al₂O₇ groups"}, {"frequency_cm-1": 401, "symmetry": "B1g", "allowed_in": "neither Raman nor infrared", "gruneisen_parameter": null, "slope_cm-1_per_GPa": null, "kinetic_energy_and_motion": "O 94%"}, {"frequency_cm-1": 408, "symmetry": "A1g", "allowed_in": "Raman", "gruneisen_parameter": null, "slope_cm-1_per_GPa": null, "kinetic_energy_and_motion": "O 93%"}, {"frequency_cm-1": 417, "symmetry": "E2u", "allowed_in": "neither Raman nor infrared", "gruneisen_parameter": null, "slope_cm-1_per_GPa": null, "kinetic_energy_and_motion": "Al 50%, O 49%; bends Al₂O₇ groups"}, {"frequency_cm-1": 417, "symmetry": "E1g", "allowed_in": "Raman", "gruneisen_parameter": null, "slope_cm-1_per_GPa": null, "kinetic_energy_and_motion": "Al 50%, O 49%; bends Al₂O₇ groups"}, {"frequency_cm-1": 420, "symmetry": "B2u", "allowed_in": "neither Raman nor infrared", "gruneisen_parameter": null, "slope_cm-1_per_GPa": null, "kinetic_energy_and_motion": "O 89%"}, {"frequency_cm-1": 425, "symmetry": "A2u", "allowed_in": "infrared", "gruneisen_parameter": null, "slope_cm-1_per_GPa": null, "kinetic_energy_and_motion": "O 80%"}, {"frequency_cm-1": 439, "symmetry": "B1g", "allowed_in": "neither Raman nor infrared", "gruneisen_parameter": null, "slope_cm-1_per_GPa": null, "kinetic_energy_and_motion": "O 82%, Al 16%; bends Al₂O₇ groups"}, {"frequency_cm-1": 439, "symmetry": "E1u", "allowed_in": "infrared", "gruneisen_parameter": null, "slope_cm-1_per_GPa": null, "kinetic_energy_and_motion": "O 56%, Al 43%; bends Al₂O₇ groups"}, {"frequency_cm-1": 439, "symmetry": "E2g", "allowed_in": "Raman", "gruneisen_parameter": null, "slope_cm-1_per_GPa": null, "kinetic_energy_and_motion": "O 55%, Al 43%; bends Al₂O₇ groups"}, {"frequency_cm-1": 514, "symmetry": "E2u", "allowed_in": "neither Raman nor infrared", "gruneisen_parameter": null, "slope_cm-1_per_GPa": null, "kinetic_energy_and_motion": "O 97%; stretches Zr–O and Er–O"}, {"frequency_cm-1": 514, "symmetry": "E1u", "allowed_in": "infrared", "gruneisen_parameter": null, "slope_cm-1_per_GPa": null, "kinetic_energy_and_motion": "O 96%; stretches Zr–O and Er–O"}, {"frequency_cm-1": 542, "symmetry": "E1g", "allowed_in": "Raman", "gruneisen_parameter": null, "slope_cm-1_per_GPa": null, "kinetic_energy_and_motion": "O 99%; stretches Er–O and Zr–O"}, {"frequency_cm-1": 542, "symmetry": "E2g", "allowed_in": "Raman", "gruneisen_parameter": null, "slope_cm-1_per_GPa": null, "kinetic_energy_and_motion": "O 99%; stretches Er–O and Zr–O"}, {"frequency_cm-1": 562, "symmetry": "B2u", "allowed_in": "neither Raman nor infrared", "gruneisen_parameter": null, "slope_cm-1_per_GPa": null, "kinetic_energy_and_motion": "Al 68%, O 31%; stretches Al–O symmetrically"}, {"frequency_cm-1": 563, "symmetry": "A1g", "allowed_in": "Raman", "gruneisen_parameter": null, "slope_cm-1_per_GPa": null, "kinetic_energy_and_motion": "Al 69%, O 31%; stretches Al–O symmetrically"}, {"frequency_cm-1": 625, "symmetry": "A2u", "allowed_in": "infrared", "gruneisen_parameter": null, "slope_cm-1_per_GPa": null, "kinetic_energy_and_motion": "O 93%; stretches Zr–O and Er–O"}, {"frequency_cm-1": 689, "symmetry": "B2u", "allowed_in": "neither Raman nor infrared", "gruneisen_parameter": null, "slope_cm-1_per_GPa": null, "kinetic_energy_and_motion": "O 88%; stretches Zr–O and Er–O"}, {"frequency_cm-1": 739, "symmetry": "B1g", "allowed_in": "neither Raman nor infrared", "gruneisen_parameter": null, "slope_cm-1_per_GPa": null, "kinetic_energy_and_motion": "O 98%; stretches Er–O and Zr–O"}, {"frequency_cm-1": 744, "symmetry": "A1g", "allowed_in": "Raman", "gruneisen_parameter": null, "slope_cm-1_per_GPa": null, "kinetic_energy_and_motion": "O 97%; stretches Er–O and Zr–O"}, {"frequency_cm-1": 746, "symmetry": "E1g", "allowed_in": "Raman", "gruneisen_parameter": null, "slope_cm-1_per_GPa": null, "kinetic_energy_and_motion": "O 65%, Al 35%; stretches Al–O antisymmetrically"}, {"frequency_cm-1": 746, "symmetry": "E2u", "allowed_in": "neither Raman nor infrared", "gruneisen_parameter": null, "slope_cm-1_per_GPa": null, "kinetic_energy_and_motion": "O 65%, Al 35%; stretches Al–O antisymmetrically"}, {"frequency_cm-1": 746, "symmetry": "E2g", "allowed_in": "Raman", "gruneisen_parameter": null, "slope_cm-1_per_GPa": null, "kinetic_energy_and_motion": "O 65%, Al 35%; stretches Al–O antisymmetrically"}, {"frequency_cm-1": 746, "symmetry": "E1u", "allowed_in": "infrared", "gruneisen_parameter": null, "slope_cm-1_per_GPa": null, "kinetic_energy_and_motion": "O 65%, Al 35%; stretches Al–O antisymmetrically"}, {"frequency_cm-1": 781, "symmetry": "A2u", "allowed_in": "infrared", "gruneisen_parameter": null, "slope_cm-1_per_GPa": null, "kinetic_energy_and_motion": "O 94%; stretches Al–O symmetrically"}, {"frequency_cm-1": 789, "symmetry": "B1g", "allowed_in": "neither Raman nor infrared", "gruneisen_parameter": null, "slope_cm-1_per_GPa": null, "kinetic_energy_and_motion": "O 96%; stretches Al–O symmetrically"}, {"frequency_cm-1": 811, "symmetry": "B2u", "allowed_in": "neither Raman nor infrared", "gruneisen_parameter": null, "slope_cm-1_per_GPa": null, "kinetic_energy_and_motion": "O 82%, Al 18%; stretches Al–O symmetrically"}, {"frequency_cm-1": 812, "symmetry": "A1g", "allowed_in": "Raman", "gruneisen_parameter": null, "slope_cm-1_per_GPa": null, "kinetic_energy_and_motion": "O 83%, Al 17%; stretches Al–O symmetrically"}, {"frequency_cm-1": 998, "symmetry": "A2u", "allowed_in": "infrared", "gruneisen_parameter": null, "slope_cm-1_per_GPa": null, "kinetic_energy_and_motion": "O 80%, Al 20%; stretches Al–O antisymmetrically"}, {"frequency_cm-1": 1017, "symmetry": "B1g", "allowed_in": "neither Raman nor infrared", "gruneisen_parameter": null, "slope_cm-1_per_GPa": null, "kinetic_energy_and_motion": "O 78%, Al 22%; stretches Al–O antisymmetrically"}], "bulk_modulus_GPa": 114, "percent_change_of_axes_for_1_percent_of_volume": {"a": 0.35, "c": 0.3}}, "ground_state": {"method": "r²SCAN", "program": "our DFT code", "energy_above_hull_meV_per_atom": 10, "magnetic_order_without_4f_moments": "none"}, "notes_on_the_results": {"notes": ["An imaginary frequency means that in r²SCAN the crystal would distort along that vibration. Moving the atoms along the vibration at 110i cm⁻¹ would lower the space group to Cmcm, or further, depending on how its components are combined.", "No shift counts as a value, since the structure is unstable as calculated.", "Its harmonic spectrum, by frozen waves, has a mode of 111i cm⁻¹ at M, so the crystal may distort at 0 K, and all of this is for the undistorted structure."]}, "run_times": {"this_property": ["Our DFT code, r²SCAN relaxation in a fixed cell, 5 runs (46 atoms, 98 k-points): from 25 s (2 steps) to 46 s (5 steps) on 16 vCPUs (AMD EPYC), summing to 2.9 min.", "Our DFT code, r²SCAN DFPT Γ-point phonons with their ground state, 3 runs (46 atoms, 50 k-points): 42 to 96 min each on 16 vCPUs, summing to 3.9 h.", "Together these used 63 vCPU-hours."]}}